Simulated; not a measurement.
{"formula": "C8H4Cl2N2", "space_group": "C2/c", "property": "orbital make-up of the electronic states", "method": {"name": "r²SCAN+rVV10, with Löwdin's projections of the states", "program": "our DFT code", "known_error": "In our tests on 61 crystals, our DFT code and VASP agreed within 0.05 eV on a centre and 1 point on a share nine times in ten, but another choice of orbitals often changes a share by 10 to 60% of itself, and typically moves a centre by 0.1 eV, or by 0.3 for an early metal's d and 0.7 for a metal's p."}, "notes": ["Our DFT code projects the states on free atoms' orbitals, made orthogonal by Löwdin's method, and our own script averages over energy, so counts and shares are approximate.", "A shell's centre is the mean energy of the middle 80% of its filled states, over all its element's atoms, and its marks are the means around their 10% and 90% points. Its count includes its share of the bonds, so a formally empty shell has one too.", "What a shell has below the lowest energy that is counted, as in the 2s bands of N, O and F, is left out, so its count can be short.", "Energies are from the valence-band top, and states are counted down to −12 eV. A shell may have gaps between its marks, so its centre is a mean and needn't be a level. Weight in a distant band can pull a mark far out, and the centre too.", "The shares of the highest filled and the lowest empty state are means over any states that are degenerate with them. Those within 0.3 eV can differ, since a flatter band nearby can outweigh that state.", "The rest of the states lies in shells that aren't named, such as most elements' outer s, or in no orbital, as between the atoms.", "The remaining notes are on the crystal's structure and ground state.", "In a crystal of molecules, the gap in r²SCAN+rVV10 was typically 35 to 45% narrower than by G₀W₀ in our tests."], "values": {"filled_shells": {"C 2p": {"electrons_per_atom": 2.7, "centre_eV": -4.82, "lower_mark_eV": -9.8, "upper_mark_eV": -0.5}, "H 1s": {"electrons_per_atom": 0.7, "centre_eV": -5.24, "lower_mark_eV": -9.4, "upper_mark_eV": -3.0}, "N 2p": {"electrons_per_atom": 3.5, "centre_eV": -3.85, "lower_mark_eV": -9.5, "upper_mark_eV": -0.7}, "Cl 3p": {"electrons_per_atom": 5.0, "centre_eV": -3.18, "lower_mark_eV": -6.6, "upper_mark_eV": -1.3}}, "shares_within_0.3_eV_of_the_valence_band_top_percent": {"C 2p": 80, "N 2p": 10, "Cl 3p": 9, "the rest": 1}, "shares_within_0.3_eV_of_the_conduction_band_bottom_percent": {"C 2p": 49, "N 2p": 43, "Cl 3p": 4, "the rest": 4}, "shares_of_the_highest_filled_state_percent": {"C 2p": 76, "Cl 3p": 23}, "shares_of_the_lowest_empty_state_percent": {"C 2p": 53, "N 2p": 38, "Cl 3p": 4, "the rest": 4}}, "structure": {"cell": {"a": 3.77, "b": 18.777, "c": 10.671, "beta": 94.8}, "sites": [["C", "8f", 0.1029, 0.0111, 0.3092], ["C", "8f", 0.1023, 0.1102, 0.8093], ["C", "8f", 0.1033, 0.1386, 0.3082], ["C", "8f", 0.2053, 0.076, 0.3673], ["H", "8f", 0.1319, 0.4254, 0.544], ["H", "8f", 0.1853, 0.189, 0.3511], ["N", "8f", 0.2015, 0.0516, 0.8654], ["Cl", "8f", 0.2281, 0.1898, 0.8828]], "relaxed_in": "r²SCAN+rVV10", "starting_structure": "a measured one from the Crystallography Open Database"}, "ground_state": {"method": "r²SCAN+rVV10", "program": "our DFT code", "energy_above_hull_meV_per_atom": 291, "magnetic_order": "none"}, "run_times": {"this_property": ["Our DFT code, r²SCAN+rVV10 single point with density of states (32 atoms, 147 k-points, 1,350-point k-mesh for the density of states): 84 s on 16 vCPUs (AMD EPYC)."]}}